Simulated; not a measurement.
{"formula": "TiRh2Cu", "space_group": "P4/mmm", "property": "optical response and colour of a metal", "method": {"name": "r²SCAN", "program": "dft", "known_error": "In our tests on 21 metals, its reflectance near 633 nm missed the measured one by 4 percentage points in the median, but by 19 to 28 in copper, TiN and AuAl₂, and in an earlier test by 38 in VN."}, "notes": ["The spectrum is that of independent particles, without local fields or spin–orbit coupling. The free electrons' damping isn't calculated, but taken as 0.1 eV. The transitions between bands are smeared by 0.1 eV, and their lifetimes, which would smooth peaks and dips, are left out.", "A reflectance is a flat surface's at normal incidence, and the colour is that of its mirror reflection in daylight. They and ε are means over polarisations. The film is free-standing and has that mean ε, and the sunlight is AM1.5G. The sphere is far smaller than the wavelength, and a value for a range is a mean over photon energy.", "r²SCAN puts the filled d bands of Cu too high, so any transitions from them begin too low, in a true metal by some tenths of an eV.", "The lowest plasmon is taken as the first energy at which ε₁ rises through zero with an ε₂ under 2, or under 5 if that zero is sharp. The strongest peak of energy loss can lie far higher. Over 8 eV ε₁ often grazes zero, so the plasmon can be many eV wide, and another zero could have counted. Its energy hasn't been tested against measurement."], "values": {"unscreened_plasma_energy_of_free_electrons_eV": 4.1, "least_unscreened_plasma_energy_over_polarisations_eV": 3.36, "polarisation_of_plasmon_and_onset": "across c", "lowest_plasmon_eV": 9.68, "interband_onset_eV": null, "reflectance_percent": {"450 nm": 69, "550 nm": 66, "633 nm": 62, "650 nm": 62}, "permittivity_at_633_nm": {"ε1": 14, "ε2": 45}, "interband_ε2": {"0.5 eV": 41, "0.75 eV": 33, "1 eV": 29, "1.25 eV": 26, "1.5 eV": 34, "2 eV": 45, "3 eV": 23, "5 eV": 7.6}, "colour_CIELAB": {"L*": 85, "a*": -1, "b*": -3, "C*": 3}, "sunlight_absorbed_by_an_opaque_piece_percent": 38, "daylight_through_a_10_nm_film_percent": 8, "width_of_hyperbolic_range_eV": 0.0, "absorption_of_a_small_sphere_in_water_um2_per_um3": {"400 to 700 nm": 7.0, "700 to 1350 nm": 3.1}, "mean_interband_ε2_from_800_to_2500_nm": 31}, "structure": {"cell": {"a": 3.922, "c": 3.492}, "sites": [["Ti", "1a", 0, 0, 0], ["Rh", "2e", 0, 0.5, 0.5], ["Cu", "1c", 0.5, 0.5, 0]], "relaxed_in": "r²SCAN", "starting_structure": "a calculated one from the Alexandria database"}, "ground_state": {"method": "r²SCAN", "program": "dft", "energy_above_hull_meV_per_atom": 10, "magnetic_order": "none"}, "notes_on_the_results": {"notes": ["The free electrons' plasma energy is 4.10 eV (4.4 across c and 3.4 along c). The plasmon is given for light polarised across c, where the crystal conducts best. That polarisation's ε₁ first rises through zero at 1.00 eV, but with an ε₂ of 31 that is too damped to count as a plasmon. The lowest zero that is sharp, or has little loss, is the plasmon at 9.68 eV.", "Up to 8 eV, the mean ε₂ of the transitions between bands has a local peak of 48 at 2.1 eV. For light polarised across c, the ε₂ of the transitions between bands is already over 1 at 0.3 eV, the lowest energy that is looked at, so no onset is given. A clear window, in which it stays under 1 just above the plasmon, is looked for only where the plasmon lies under 5 eV.", "At 633 nm, depending on the polarisation, it reflects 60% across c and 67% along c, a contrast of 7 points.", "The absorption of a small sphere of it in water has no strong, clear peak between 0.5 and 5 eV, but rises to 66 μm² per μm³ by 5 eV. The sphere's plasmon needs ε₁ near −3.5 and a small ε₂.", "From 0.48 eV to 0.99 eV, ε₁ is negative for one polarisation and positive for another, and that is the widest of several such stretches. But to count as hyperbolic it has to be larger in size than ε₂ in both, and no such range is 0.05 eV wide. Within that stretch it comes nearest at 0.65 eV, where ε is −24 + 50i across c and 14 + 29i along c."]}, "run_times": {"this_property": ["r²SCAN single point with independent-particle optics (4 atoms, 1,024 k-points, 66 bands, k·p interpolation between the k-points): 43 s on 4 vCPUs (AMD EPYC)."]}}